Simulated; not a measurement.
{"formula": "ZnGeO3", "space_group": "Pnma", "property": "Seebeck coefficient against doping and temperature", "of": {"carriers": "electrons"}, "method": {"name": "Boltzmann equation at a constant relaxation time, on HSE06's bands with spin–orbit coupling, as our own script fitted them to its levels and r²SCAN's", "program": "The DFT code and BoltzTraP2 26.3.1"}, "notes": ["BoltzTraP2 interpolated the bands from 138 k-points that symmetry leaves distinct, and misses further points near the edges by about 5 meV.", "Each mass is that of one parabolic band with as many electrons and the same conductivity or Seebeck coefficient.", "The values without an axis are for grains of all orientations side by side.", "While one sign of carrier conducts, the coefficient depends on how the relaxation time changes with energy, and not on its length. The second set of values has scattering in proportion to the density of states, which in doped crystals missed measurements by more, nearly always falling short, and sometimes had the wrong sign.", "The highest power factor is sought among the dopings of 10¹⁷ to 10²¹ per cm³ that give the coefficient the carriers' own sign, and leave the Fermi level within 0.5 eV of the gap.", "Doping only moves the Fermi level in the static crystal's bands, which is crude at 10²¹ per cm³. Phonon drag and polarons are left out, and whether the crystal can be so doped or so heated isn't calculated.", "The remaining notes are on the crystal's structure and ground state.", "The gap in r²SCAN is typically 20 to 30% too narrow, by our tests."], "caution": "Some of these results are doubtful; see the notes after them.", "values": {"net_doping_per_cm3": [1e+18, 1e+19, 1e+20, 1e+21], "seebeck_coefficient_microvolt_per_K": {"300 K": [-324, -144, -39, null], "600 K": [-414, -223, -75, null], "900 K": [-468, -273, -108, null]}, "seebeck_coefficient_with_scattering_by_density_of_states_microvolt_per_K": {"300 K": [-276, -106, -21, null], "600 K": [-364, -177, -44, null], "900 K": [-416, -224, -68, null]}, "seebeck_coefficient_by_axis_microvolt_per_K": {"a": {"300 K": [-324, -144, -39, null], "600 K": [-414, -222, -75, null], "900 K": [-468, -273, -107, null]}, "b": {"300 K": [-324, -144, -39, null], "600 K": [-414, -222, -75, null], "900 K": [-468, -273, -108, null]}, "c": {"300 K": [-324, -144, -39, null], "600 K": [-414, -223, -76, null], "900 K": [-468, -274, -108, null]}}, "conductivity_over_relaxation_time_1e18_per_ohm_m_s": {"300 K": [0.1, 1.0, 9.2, null], "600 K": [0.1, 0.99, 9.1, null], "900 K": [0.096, 0.96, 8.9, null]}, "conductivity_over_relaxation_time_by_axis_1e18_per_ohm_m_s": {"a": {"300 K": [0.1, 0.99, 8.9, null], "600 K": [0.097, 0.96, 8.8, null], "900 K": [0.094, 0.93, 8.6, null]}, "b": {"300 K": [0.11, 1.1, 9.5, null], "600 K": [0.1, 1.0, 9.4, null], "900 K": [0.1, 0.99, 9.2, null]}, "c": {"300 K": [0.1, 1.0, 9.1, null], "600 K": [0.099, 0.98, 9.0, null], "900 K": [0.096, 0.95, 8.8, null]}}, "fermi_level_above_the_conduction_band_bottom_eV": {"300 K": [-0.03, 0.05, 0.27, null], "600 K": [-0.12, 0.02, 0.27, null], "900 K": [-0.23, -0.04, 0.25, null]}, "conductivity_mass_in_electron_masses": {"300 K": [0.27, 0.28, 0.31, null], "600 K": [0.28, 0.29, 0.31, null], "900 K": [0.29, 0.29, 0.32, null]}, "seebeck_mass_in_electron_masses": {"300 K": [0.27, 0.27, 0.28, null], "600 K": [0.27, 0.27, 0.28, null], "900 K": [0.27, 0.27, 0.28, null]}, "highest_power_factor_over_relaxation_time_1e10_W_per_m_K2_s": {"300 K": 2.1, "600 K": 5.9, "900 K": 11}, "doping_at_that_power_factor_per_cm3": {"300 K": 1e+19, "600 K": 4e+19, "900 K": 6e+19}, "seebeck_coefficient_at_that_power_factor_microvolt_per_K": {"300 K": -129, "600 K": -131, "900 K": -136}, "gap_of_these_bands_eV": 3.96}, "structure": {"cell": {"a": 5.073, "b": 7.314, "c": 4.992}, "sites": [["Zn", "4c", 0.0393, 0.25, 0.4951], ["Ge", "4a", 0, 0, 0], ["O", "4c", 0.4419, 0.25, 0.6142], ["O", "8d", 0.191, 0.5608, 0.6849]], "relaxed_in": "r²SCAN", "starting_structure": "a calculated one from the Materials Cloud three-dimensional crystals database, as copied in the data set Massive Atomic Diversity"}, "ground_state": {"method": "r²SCAN", "program": "dft", "energy_above_hull_meV_per_atom": 100, "magnetic_order": "none"}, "notes_on_the_results": {"notes": ["The bands are r²SCAN's, corrected by a fit to HSE06's own levels at 52 k-points. Near the edges the fit misses a point that is left out of it by about 8 meV, on average.", "The bands have a gap of 3.96 eV, against a gap of 2.76 eV in r²SCAN with spin–orbit coupling.", "Within 0.3 eV of their bottom, the conduction bands have minima at Γ (one valley). Near the valence band's top the fit misses one of HSE06's own levels by 25 meV.", "A null Seebeck coefficient at one doping is where the Fermi level would lie over 0.5 eV beyond the gap, which wasn't calculated.", "The remaining notes are on the crystal's structure and ground state.", "Another structure of this formula, one from the Materials Project in space group R-3, lies 84 meV per atom below the crystal."], "on_the_method": {"known_error": "In our only tests with gaps over 1 eV in r²SCAN, on three oxides and TiCoSb, whose gaps reach 2.2 eV, it fell short of all 14 measured coefficients, typically by a third."}}, "run_times": {"this_property": ["r²SCAN+SOC single point with band energies, 6 runs (20 atoms, 72 k-points): from 11 s (bands at 4 k-points) to 28 s (bands at 50 k-points) on 16 vCPUs (AMD EPYC), summing to 2.1 min.", "Gaussian-process model of a hybrid's correction to the bands, 4 runs: 1 to 2 s each on 4 vCPUs (AMD EPYC), summing to 6 s.", "HSE06+SOC single point with band energies, 4 runs (20 atoms, 24 k-points, light settings): from 2.0 min (bands at 9 k-points) to 2.2 min (bands at 12 k-points) on 16 vCPUs (AMD EPYC), summing to 8.5 min.", "BoltzTraP2, band interpolation and Boltzmann transport (20 atoms, 15 bands, 138 irreducible k-points): 7 s on 4 vCPUs (AMD EPYC).", "BoltzTraP2, band interpolation and search for valleys (20 atoms, 15 bands, 138 irreducible k-points): 3 s on 4 vCPUs (AMD EPYC).", "Together these used 2.8 vCPU-hours."]}}